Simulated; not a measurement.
{"material": "Ba₀.₅Sr₀.₅HfO₃/LaYO₃ on Ba₀.₅Sr₀.₅HfO₃(001)", "family": "junctions of perovskite oxides", "design": {"substrate": "Ba0.5Sr0.5HfO3", "face": "001", "first": "Ba0.5Sr0.5HfO3", "second": "LaYO3"}, "junction": "Ba₀.₅Sr₀.₅HfO₃/LaYO₃ on Ba₀.₅Sr₀.₅HfO₃(001)", "structure": "perovskite", "substrate": "Ba₀.₅Sr₀.₅HfO₃", "face": "(001)", "method": {"program": "dft", "version": "0.2.0 for most permittivities and relaxations of superlattices", "settings": "PAW at 520 eV. Each layer is relaxed in r²SCAN as a strained bulk crystal. Its band edges are those of a dielectric-dependent hybrid, which is PBE0 with its share of exact exchange set once to the inverse of the layer's electronic permittivity in r²SCAN. r²SCAN adds the shifts from a finer k-mesh and from spin–orbit coupling. The potentials at the atoms of an r²SCAN superlattice line up the two layers, whose middles are held while the interfaces relax, and the barriers are the mean of its two interfaces'."}, "check_against_measurements": {"summary": "The barrier for holes was compared with five measured junctions (Schafranek et al., 2011; Treske et al., 2015; Baniecki et al., 2017; Kim et al., 2019; Hoffmann et al., 2026), which are too few for a verdict. Two of the five are photoemission values that their authors think 0.3 and 0.4 eV too small, and two more junctions were left out since laboratories disagree. Its mean error was 0.58 eV in a value, more than the measured values' mean size of 0.34 eV, and 0.43 eV in a change between two junctions, which beats predicting no change (0.73 eV) only through one of the five. Two barriers calculated as 1.1 eV were measured as 0.16 and 0.30 eV, and one calculated as −0.54 eV as 0.15 eV. HSE06, which hadn't been chosen beforehand, did better on the same five, with 0.37 eV in a value and 0.16 eV in a change. The barrier for electrons did worse than predicting no change, with a mean error of 1.2 eV on six junctions, whose values were derived from valence offsets and gaps, or from tunnelling fits that their authors call underestimates (Kim et al., 2017 and 2019; Cho et al., 2021). Alloys and the gaps are unchecked.", "properties": {"barrier for holes": {"bar": "missed, with too few cases, an error in a change of 0.43 eV, against a bar of 0.35 and 0.73 for predicting no change, and an error in a value of 0.58 eV, against a bar of 0.17", "least_change_taken_as_resolved": "0.75 eV"}}, "failed": {"barrier for electrons": "an error in a change of 0.83 eV, against a bar of 0.13 and 0.27 for predicting no change"}}, "warnings": "An alloy is one small ordered cell, the interfaces are undoped, and the atoms don't vibrate. Whether a layer could be grown, or would relax its strain, separate or take another structure, is untested. Each bulk layer keeps a centre of inversion, so a ferroelectric is calculated unpolarised. The superlattice's free planes can polarise. In five junctions with a titanate, barring their moves in the plane changed the r²SCAN line-up by up to 0.05 eV. Relaxed in the DFT code's r²SCAN, eleven alloys' lattice constants lay from 0.1% below to 0.8% above the interpolated ones, so an alloy's strains can be out by that much. Two B cations in equal amounts are in rock-salt order, whose gap may be far from a random alloy's. The layers share an AO plane at one interface and a BO₂ plane at the other, and the barriers are the mean of the two. Those planes leave no charge even where the cations' valences differ, so any electron gas is left out.", "definitions": "The barrier for electrons is the second layer's conduction edge less the first's, and that for holes is the first's valence edge less the second's. Of the four methods, the last is the result, and the only one that the check against measurements speaks of. The substrate only sets the lattice in the plane. Strain is positive under tension, against a lattice that in an alloy is interpolated linearly between calculated ones.", "barriers_from_the_first_layer_into_the_second_eV": {"r²SCAN": {"electrons": 0.957, "holes": -0.338}, "HSE06": {"electrons": 1.157, "holes": -0.314}, "dielectric-dependent hybrid": {"electrons": 1.129, "holes": -0.328}, "that hybrid with spin–orbit coupling": {"electrons": 1.194, "holes": -0.337}}, "calculated_alignment": "staggered (type II)", "layers": [{"material": "Ba₀.₅Sr₀.₅HfO₃", "is_an_ordered_model_of_an_alloy": true, "strains_along_the_cell_vectors_in_the_plane_percent": [0.0, 0.0], "principal_strains_in_the_plane_percent": [0.0, 0.0], "strain_along_the_growth_percent": 0.06, "mean_bonds_A": {"Hf–O": 2.083}, "mean_B_O_B_angles_degrees": {"in the plane": 167.6, "across the plane": 164.3}, "electronic_permittivity_r2scan": 4.21, "share_of_exact_exchange": 0.237, "orbitals_of_the_edges_r2scan": {"valence": {"O 2p": 0.997}, "conduction": {"O 2p": 0.016, "Hf 5d": 0.984}}, "gap_eV": {"r²SCAN": 4.418, "HSE06": 5.423, "dielectric-dependent hybrid": 6.058, "that hybrid with spin–orbit coupling": 6.0}, "structure_before_relaxing_A": {"symbols": ["O", "O", "O", "O", "O", "O", "O", "O", "O", "O", "O", "O", "Hf", "Hf", "Hf", "Hf", "Ba", "Sr", "Ba", "Sr"], "cell": [[5.844, 0.0, 0.0], [0.0, 5.844, 0.0], [0.0, 0.0, 8.264]], "positions": [[1.3149, 1.6071, -0.206617], [4.2369, 1.3149, 0.206617], [1.6071, 4.5291, -0.206617], [4.5291, 4.2369, 0.206617], [0.292177, 0.0, 2.066], [2.629823, 2.922, 2.066], [1.3149, 1.6071, 4.338617], [4.2369, 1.3149, 3.925383], [1.6071, 4.5291, 4.338617], [4.5291, 4.2369, 3.925383], [-0.292177, 0.0, 6.198], [3.214177, 2.922, 6.198], [0.0, 0.0, 0.0], [2.922, 2.922, 0.0], [0.0, 0.0, 4.132], [2.922, 2.922, 4.132], [2.922, 0.0, 2.066], [0.0, 2.922, 2.066], [2.922, 0.0, 6.198], [0.0, 2.922, 6.198]]}, "structure_after_relaxing_A": {"symbols": ["O", "O", "O", "O", "O", "O", "O", "O", "O", "O", "O", "O", "Hf", "Hf", "Hf", "Hf", "Ba", "Sr", "Ba", "Sr"], "cell": [[5.844, 0.0, 0.0], [0.0, 5.844, 0.0], [0.0, 0.0, 8.269036]], "positions": [[1.339058, 1.582951, 7.994732], [4.294497, 1.372496, 0.001668], [1.549503, 4.471504, 8.267368], [4.504942, 4.261049, 0.274304], [0.161336, 0.234651, 2.067259], [2.685296, 2.762743, 2.067259], [1.339058, 1.582951, 4.408822], [4.294497, 1.372496, 4.13285], [1.549503, 4.471504, 4.136186], [4.504942, 4.261049, 3.860214], [5.682664, -0.234651, 6.201777], [3.158704, 3.081257, 6.201777], [-0.0, -0.0, 0.0], [2.922, 2.922, 0.0], [-0.0, -0.0, 4.134518], [2.922, 2.922, 4.134518], [2.949366, -0.027577, 2.067259], [0.038569, 2.882416, 2.067259], [2.894634, 0.027577, 6.201777], [-0.038569, 2.961584, 6.201777]]}}, {"material": "LaYO₃", "is_an_ordered_model_of_an_alloy": false, "strains_along_the_cell_vectors_in_the_plane_percent": [-2.6, -2.6], "principal_strains_in_the_plane_percent": [-2.6, -2.6], "strain_along_the_growth_percent": 3.21, "mean_bonds_A": {"Y–O": 2.248}, "mean_B_O_B_angles_degrees": {"in the plane": 138.9, "across the plane": 139.9}, "electronic_permittivity_r2scan": 4.25, "share_of_exact_exchange": 0.235, "orbitals_of_the_edges_r2scan": {"valence": {"O 2p": 0.927, "Y 4p": 0.009, "La 5p": 0.026, "La 5d": 0.019, "La 4f": 0.008}, "conduction": {"O 2p": 0.021, "Y 4d": 0.374, "La 5d": 0.115, "La 4f": 0.489}}, "gap_eV": {"r²SCAN": 5.036, "HSE06": 6.267, "dielectric-dependent hybrid": 6.858, "that hybrid with spin–orbit coupling": 6.856}, "structure_before_relaxing_A": {"symbols": ["O", "O", "O", "O", "O", "O", "O", "O", "O", "O", "O", "O", "Y", "Y", "Y", "Y", "La", "La", "La", "La"], "cell": [[5.844, 0.0, 0.0], [0.0, 5.844, 0.0], [0.0, 0.0, 8.621199]], "positions": [[1.3149, 1.6071, -0.215512], [4.2369, 1.3149, 0.215512], [1.6071, 4.5291, -0.215512], [4.5291, 4.2369, 0.215512], [0.292225, 0.0, 2.1553], [2.629775, 2.922, 2.1553], [1.3149, 1.6071, 4.526111], [4.2369, 1.3149, 4.095088], [1.6071, 4.5291, 4.526111], [4.5291, 4.2369, 4.095088], [-0.292225, 0.0, 6.465899], [3.214225, 2.922, 6.465899], [0.0, 0.0, 0.0], [2.922, 2.922, 0.0], [0.0, 0.0, 4.310599], [2.922, 2.922, 4.310599], [2.922, 0.0, 2.1553], [0.0, 2.922, 2.1553], [2.922, 0.0, 6.465899], [0.0, 2.922, 6.465899]]}, "structure_after_relaxing_A": {"symbols": ["O", "O", "O", "O", "O", "O", "O", "O", "O", "O", "O", "O", "Y", "Y", "Y", "Y", "La", "La", "La", "La"], "cell": [[5.844, 0.0, 0.0], [0.0, 5.844, 0.0], [0.0, 0.0, 8.758429]], "positions": [[1.152459, 1.770418, 8.119696], [4.074459, 1.151582, 0.638733], [1.769541, 4.692418, 8.119696], [4.691541, 4.073582, 0.638733], [0.736327, 0.307822, 2.189607], [2.185673, 3.229822, 2.189607], [1.152459, 1.770418, 5.017947], [4.074459, 1.151582, 3.740482], [1.769541, 4.692418, 5.017947], [4.691541, 4.073582, 3.740482], [5.107673, -0.307822, 6.568822], [3.658327, 2.614178, 6.568822], [0.0, 0.0, -0.0], [2.922, 2.922, -0.0], [0.0, 0.0, 4.379214], [2.922, 2.922, 4.379214], [3.031354, -0.268058, 2.189607], [-0.109354, 2.653942, 2.189607], [2.812646, 0.268058, 6.568822], [0.109354, 3.190058, 6.568822]]}}], "superlattice": {"thicknesses_A": {"Ba₀.₅Sr₀.₅HfO₃": 22.7, "LaYO₃": 28.5}, "atoms_held": [1, 3, 6, 8, 11, 14, 17, 20, 23, 26, 29, 31, 34, 36, 39, 42, 45, 48, 51, 53, 56, 59, 63, 66, 70, 73, 76, 79, 82, 85, 89, 92, 95, 98, 102, 105, 108, 111, 115, 118], "structure_before_relaxing_A": {"symbols": ["O", "O", "O", "O", "O", "O", "O", "O", "O", "O", "O", "O", "O", "O", "O", "O", "O", "O", "O", "O", "O", "O", "O", "O", "O", "O", "O", "O", "O", "O", "O", "O", "O", "Hf", "Hf", "Hf", "Hf", "Hf", "Hf", "Hf", "Hf", "Hf", "Hf", "Hf", "Ba", "Ba", "Ba", "Sr", "Sr", "Sr", "Ba", "Ba", "Sr", "Sr", "Sr", "O", "O", "O", "O", "O", "O", "O", "O", "O", "O", "O", "O", "O", "O", "O", "O", "O", "O", "O", "O", "O", "O", "O", "O", "O", "O", "O", "O", "O", "O", "O", "O", "O", "O", "O", "O", "O", "O", "O", "Y", "Y", "Y", "Y", "Y", "Y", "Y", "Y", "Y", "Y", "Y", "Y", "Y", "La", "La", "La", "La", "La", "La", "La", "La", "La", "La", "La", "La", "La"], "cell": [[5.844, 0.0, 0.0], [0.0, 5.844, 0.0], [0.0, 0.0, 51.204743]], "positions": [[1.339058, 1.582951, 50.930439], [1.339058, 1.582951, 7.994732], [1.339058, 1.582951, 16.263768], [4.294497, 1.372496, 8.270704], [4.294497, 1.372496, 16.53974], [1.549503, 4.471504, 51.203075], [1.549503, 4.471504, 8.267368], [1.549503, 4.471504, 16.536404], [4.504942, 4.261049, 8.54334], [4.504942, 4.261049, 16.812376], [0.161336, 0.234651, 2.067259], [0.161336, 0.234651, 10.336295], [0.161336, 0.234651, 18.605331], [2.685296, 2.762743, 2.067259], [2.685296, 2.762743, 10.336295], [2.685296, 2.762743, 18.605331], [1.339058, 1.582951, 4.408822], [1.339058, 1.582951, 12.677858], [1.339058, 1.582951, 20.946894], [4.294497, 1.372496, 4.13285], [4.294497, 1.372496, 12.401886], [4.294497, 1.372496, 20.670922], [1.549503, 4.471504, 4.136186], [1.549503, 4.471504, 12.405222], [1.549503, 4.471504, 20.674258], [4.504942, 4.261049, 3.860214], [4.504942, 4.261049, 12.12925], [4.504942, 4.261049, 20.398286], [5.682664, 5.609349, 6.201777], [5.682664, 5.609349, 14.470813], [3.158704, 3.081257, 6.201777], [3.158704, 3.081257, 14.470813], [3.158704, 3.081257, 22.739849], [0.0, 0.0, -0.0], [0.0, 0.0, 8.269036], [0.0, 0.0, 16.538072], [2.922, 2.922, 8.269036], [2.922, 2.922, 16.538072], [0.0, 0.0, 4.134518], [0.0, 0.0, 12.403554], [0.0, 0.0, 20.67259], [2.922, 2.922, 4.134518], [2.922, 2.922, 12.403554], [2.922, 2.922, 20.67259], [2.949366, 5.816423, 2.067259], [2.949366, 5.816423, 10.336295], [2.949366, 5.816423, 18.605331], [0.038569, 2.882416, 2.067259], [0.038569, 2.882416, 10.336295], [0.038569, 2.882416, 18.605331], [2.894634, 0.027577, 6.201777], [2.894634, 0.027577, 14.470813], [5.805431, 2.961584, 6.201777], [5.805431, 2.961584, 14.470813], [5.805431, 2.961584, 22.739849], [1.152459, 1.770418, 24.290723], [1.152459, 1.770418, 33.049152], [1.152459, 1.770418, 41.807581], [4.074459, 1.151582, 25.568189], [4.074459, 1.151582, 34.326618], [4.074459, 1.151582, 43.085047], [4.074459, 1.151582, 0.638733], [1.769541, 4.692418, 24.290723], [1.769541, 4.692418, 33.049152], [1.769541, 4.692418, 41.807581], [4.691541, 4.073582, 25.568189], [4.691541, 4.073582, 34.326618], [4.691541, 4.073582, 43.085047], [4.691541, 4.073582, 0.638733], [0.736327, 0.307822, 27.119063], [0.736327, 0.307822, 35.877492], [0.736327, 0.307822, 44.635921], [2.185673, 3.229822, 27.119063], [2.185673, 3.229822, 35.877492], [2.185673, 3.229822, 44.635921], [1.152459, 1.770418, 29.947403], [1.152459, 1.770418, 38.705832], [1.152459, 1.770418, 47.464261], [4.074459, 1.151582, 28.669938], [4.074459, 1.151582, 37.428367], [4.074459, 1.151582, 46.186796], [1.769541, 4.692418, 29.947403], [1.769541, 4.692418, 38.705832], [1.769541, 4.692418, 47.464261], [4.691541, 4.073582, 28.669938], [4.691541, 4.073582, 37.428367], [4.691541, 4.073582, 46.186796], [5.107673, 5.536178, 22.739849], [5.107673, 5.536178, 31.498278], [5.107673, 5.536178, 40.256707], [5.107673, 5.536178, 49.015136], [3.658327, 2.614178, 31.498278], [3.658327, 2.614178, 40.256707], [3.658327, 2.614178, 49.015136], [0.0, 0.0, 24.929456], [0.0, 0.0, 33.687885], [0.0, 0.0, 42.446314], [2.922, 2.922, 24.929456], [2.922, 2.922, 33.687885], [2.922, 2.922, 42.446314], [2.922, 2.922, 0.0], [0.0, 0.0, 29.30867], [0.0, 0.0, 38.067099], [0.0, 0.0, 46.825528], [2.922, 2.922, 29.30867], [2.922, 2.922, 38.067099], [2.922, 2.922, 46.825528], [3.031354, 5.575942, 27.119063], [3.031354, 5.575942, 35.877492], [3.031354, 5.575942, 44.635921], [5.734646, 2.653942, 27.119063], [5.734646, 2.653942, 35.877492], [5.734646, 2.653942, 44.635921], [2.812646, 0.268058, 22.739849], [2.812646, 0.268058, 31.498278], [2.812646, 0.268058, 40.256707], [2.812646, 0.268058, 49.015136], [0.109354, 3.190058, 31.498278], [0.109354, 3.190058, 40.256707], [0.109354, 3.190058, 49.015136]]}, "structure_after_relaxing_A": {"symbols": ["O", "O", "O", "O", "O", "O", "O", "O", "O", "O", "O", "O", "O", "O", "O", "O", "O", "O", "O", "O", "O", "O", "O", "O", "O", "O", "O", "O", "O", "O", "O", "O", "O", "Hf", "Hf", "Hf", "Hf", "Hf", "Hf", "Hf", "Hf", "Hf", "Hf", "Hf", "Ba", "Ba", "Ba", "Sr", "Sr", "Sr", "Ba", "Ba", "Sr", "Sr", "Sr", "O", "O", "O", "O", "O", "O", "O", "O", "O", "O", "O", "O", "O", "O", "O", "O", "O", "O", "O", "O", "O", "O", "O", "O", "O", "O", "O", "O", "O", "O", "O", "O", "O", "O", "O", "O", "O", "O", "O", "Y", "Y", "Y", "Y", "Y", "Y", "Y", "Y", "Y", "Y", "Y", "Y", "Y", "La", "La", "La", "La", "La", "La", "La", "La", "La", "La", "La", "La", "La"], "cell": [[5.844, 0.0, 0.0], [0.0, 5.844, 0.0], [0.0, 0.0, 51.204743]], "positions": [[1.176024, 1.623809, 50.646121], [1.339058, 1.582951, 7.994732], [1.348862, 1.559886, 16.276962], [4.294497, 1.372496, 8.270704], [4.31665, 1.395325, 16.622711], [1.683339, 4.689055, 50.656819], [1.549503, 4.471504, 8.267368], [1.525547, 4.44667, 16.457305], [4.504942, 4.261049, 8.54334], [4.478629, 4.271563, 16.8049], [0.23751, 0.177414, 2.017443], [0.161336, 0.234651, 10.336295], [0.25627, 0.132479, 18.614433], [2.569597, 2.841711, 2.107411], [2.685296, 2.762743, 10.336295], [2.585338, 2.869323, 18.623791], [1.360486, 1.528834, 4.416342], [1.339058, 1.582951, 12.677858], [1.385761, 1.573232, 21.00905], [4.325981, 1.400209, 4.049859], [4.294497, 1.372496, 12.401886], [4.292243, 1.342961, 20.433966], [1.480841, 4.411829, 4.22822], [1.549503, 4.471504, 12.405222], [1.676146, 4.576931, 21.015962], [4.453166, 4.292394, 3.871268], [4.504942, 4.261049, 12.12925], [4.604303, 4.202833, 20.324506], [5.651759, 5.638074, 6.198041], [5.682664, 5.609349, 14.470813], [3.174874, 3.055763, 6.208624], [3.158704, 3.081257, 14.470813], [3.458852, 2.748229, 22.681064], [-0.052786, -0.008953, -0.085282], [0.0, 0.0, 8.269036], [0.001649, -0.022399, 16.545718], [2.922, 2.922, 8.269036], [2.902288, 2.92506, 16.546656], [-0.003993, -0.020076, 4.124628], [0.0, 0.0, 12.403554], [-0.018206, 0.022157, 20.703387], [2.903558, 2.911049, 4.131069], [2.922, 2.922, 12.403554], [2.995454, 2.965097, 20.698886], [2.929268, 5.78683, 2.079397], [2.949366, 5.816423, 10.336295], [2.938708, 5.809834, 18.603331], [0.030548, 2.82915, 2.196764], [0.038569, 2.882416, 10.336295], [-0.00421, 2.822142, 18.538977], [2.896842, 0.019402, 6.202172], [2.894634, 0.027577, 14.470813], [5.810342, 2.959509, 6.210636], [5.805431, 2.961584, 14.470813], [5.92274, 3.111908, 22.683777], [1.24317, 1.714177, 24.249341], [1.152459, 1.770418, 33.049152], [1.161715, 1.765189, 41.80162], [4.111622, 1.155851, 25.460497], [4.074459, 1.151582, 34.326618], [4.096505, 1.173028, 43.104054], [4.072048, 1.01349, 0.060116], [1.902366, 4.784353, 24.342692], [1.769541, 4.692418, 33.049152], [1.763576, 4.687248, 41.798898], [4.725813, 4.073248, 25.528289], [4.691541, 4.073582, 34.326618], [4.679204, 4.092696, 43.099119], [4.886421, 4.015905, 0.263666], [0.760807, 0.320093, 27.106065], [0.736327, 0.307822, 35.877492], [0.759221, 0.318072, 44.647053], [2.187496, 3.245466, 27.101708], [2.185673, 3.229822, 35.877492], [2.169606, 3.241838, 44.631026], [1.169843, 1.76373, 29.948768], [1.152459, 1.770418, 38.705832], [1.174209, 1.750262, 47.524768], [4.101573, 1.183324, 28.602909], [4.074459, 1.151582, 37.428367], [4.104102, 1.163673, 46.199826], [1.753815, 4.67985, 29.95812], [1.769541, 4.692418, 38.705832], [1.774204, 4.681601, 47.513477], [4.678414, 4.101133, 28.627654], [4.691541, 4.073582, 37.428367], [4.67786, 4.097748, 46.185196], [5.263651, 5.678584, 22.683103], [5.103882, 5.538278, 31.487354], [5.107673, 5.536178, 40.256707], [5.219225, 5.566833, 49.060674], [3.664366, 2.612912, 31.486541], [3.658327, 2.614178, 40.256707], [3.630562, 2.67605, 48.954252], [0.071098, -0.005498, 24.918263], [0.0, 0.0, 33.687885], [0.010183, 0.003045, 42.452106], [2.903803, 2.936424, 24.924996], [2.922, 2.922, 33.687885], [2.918133, 2.926424, 42.449647], [2.999085, 2.945889, -0.071055], [0.006582, 0.007476, 29.288654], [0.0, 0.0, 38.067099], [0.039715, -0.006531, 46.830116], [2.925566, 2.931133, 29.289345], [2.922, 2.922, 38.067099], [2.902148, 2.924935, 46.815986], [3.061475, 5.590746, 27.048522], [3.031354, 5.575942, 35.877492], [3.060579, 5.581738, 44.648244], [5.731024, 2.663133, 27.091502], [5.734646, 2.653942, 35.877492], [5.718311, 2.657751, 44.642682], [2.860453, 0.286177, 22.774239], [2.807798, 0.26875, 31.494568], [2.812646, 0.268058, 40.256707], [2.848441, 0.275061, 49.061005], [0.117335, 3.192781, 31.491603], [0.109354, 3.190058, 40.256707], [0.093102, 3.156142, 49.086]]}}, "run_times": ["r²SCAN relaxation of a strained layer in the DFT code, 4 runs (20 atoms): 45 to 240 s each on 16 vCPUs (AMD EPYC).", "r²SCAN bands and permittivity of a strained layer in the DFT code, 2 runs (20 atoms): 123 to 368 s each on 16 vCPUs (AMD EPYC, Intel Xeon).", "r²SCAN, HSE06, dielectric-dependent hybrid and spin–orbit levels of a strained layer in the DFT code, 2 runs (20 atoms): 150 to 259 s each on 16 vCPUs (AMD EPYC).", "r²SCAN relaxation of the superlattice (120 atoms): 488 s on 16 vCPUs (Intel Xeon)."]}